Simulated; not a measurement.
{"formula": "Sr2YIrO6", "space_group": "P2_1/c", "property": "effective masses", "method": {"name": "HSE06 without spin–orbit coupling or phonons, as the bare bands' conductivity masses, averaged over each edge's carriers at 300 K", "program": "dft", "known_error": "We have no test on magnets or on bands so narrow or on so narrow a gap, and in our tests on 15 crystals without moments and with gaps over 1 eV, HSE06's electron masses were typically 10% from the measured ones, while holes' are less sure."}, "notes": ["Spin–orbit coupling on its heavy atoms can change the masses markedly.", "Coordinates of k are in the reciprocal axes of the conventional cell.", "The remaining notes are on the crystal's structure and ground state.", "Without a U, r²SCAN can turn an insulating oxide or halide with moments into a metal.", "The magnetic orders were compared without spin–orbit coupling, which is strong on Ir, and can change which is lowest.", "r²SCAN can give a metal moments that are too large, or that the real one lacks, and can choose the wrong order."], "caution": "Some of these results are doubtful; see the notes after them.", "structure": {"cell": {"a": 5.783, "b": 5.803, "c": 9.982, "beta": 124.95}, "sites": [["Sr", "4e", 0.2588, 0.0331, 0.7515], ["Y", "2a", 0, 0, 0], ["Ir", "2d", 0.5, 0, 0.5], ["O", "4e", 0.1959, 0.0145, 0.2657], ["O", "4e", 0.2674, 0.701, 0.0359], ["O", "4e", 0.3391, 0.2294, 0.0379]], "relaxed_in": "r²SCAN", "starting_structure": "a calculated one from the Materials Project"}, "values": {"electron_mass_mₑ": 1.0, "electron_mass_in_the_lightest_direction_mₑ": 0.8, "electron_mass_in_the_heaviest_direction_mₑ": 1.7, "electron_density_of_states_mass_mₑ": 0.65, "effective_density_of_conduction_states_at_300_K_per_cm3": 1.3e+19, "hole_mass_mₑ": 3.8, "hole_mass_in_the_lightest_direction_mₑ": 2.9, "hole_mass_in_the_heaviest_direction_mₑ": 9.0, "hole_density_of_states_mass_mₑ": 6.9, "effective_density_of_valence_states_at_300_K_per_cm3": 4.5e+20}, "ground_state": {"method": "r²SCAN", "program": "dft", "energy_above_hull_meV_per_atom": 0, "magnetic_order": "ferromagnetic"}, "notes_on_the_results": {"notes": ["Electrons at 300 K, from the DFT code's levels in HSE06, without spin–orbit coupling, which isn't set up here for magnets. The sums are on a k-mesh of 2,048 points, which is filled where there are carriers. HSE06's levels were found at 121 distinct points, and give a gap of 0.89 eV. The electrons lie in one valley at Γ.", "Over all their valleys, the conductivity mass is 0.80 mₑ along a, 0.87 along b and 1.74 normal to the ab plane, with a harmonic mean of 1.01. The density-of-states mass is 0.65 mₑ, and so the complexity factor is 0.5, which is that mass over the conductivity mass's harmonic mean in all three directions, both unrounded, to the power 3/2. Among the calculated states within 0.1 eV of the edge, the next band of its spin lies at least 0.04 eV higher at the same wavevector.", "The electrons' edge is of the minority spin. The density-of-states mass is that of one band with both spins which would hold as many carriers. The masses are averaged over any magnetic domains, with the moments held in their order, which a real crystal may have lost at 300 K.", "Holes at 300 K, from the DFT code's levels in HSE06, without spin–orbit coupling, which isn't set up here for magnets. The sums are on a k-mesh of 1,920 points, which is filled where there are carriers. HSE06's levels were found at 903 distinct points, and give a gap of 0.88 eV. The holes lie in one valley that takes in k = (0.05, 0.4, 0.05) and the points equivalent to it. The valley that holds the edge is spread out in k, with states within 26 meV of the edge up to 0.58 Å⁻¹ from it.", "Over all their valleys, the conductivity mass is 2.87 mₑ at 7° from c, 3.01 along b and 8.98 at 7° from the normal to the bc plane, with a harmonic mean of 3.79. The density-of-states mass is 6.90 mₑ, and so the complexity factor is 2.5, which is that mass over the conductivity mass's harmonic mean in all three directions, both unrounded, to the power 3/2. Somewhere among the calculated states within 0.1 eV of the edge, the band meets the next of its spin.", "The holes' edge is of the minority spin. The density-of-states mass is that of one band with both spins which would hold as many carriers. The masses are averaged over any magnetic domains, with the moments held in their order, which a real crystal may have lost at 300 K.", "These values aren't quite converged: between two k-meshes the masses differ by up to 6%, and the complexity factors by up to 5%.", "HSE06 can hold up moments and open a false gap in a compound of a 4d or 5d metal that is really a metal, as many ruthenates and molybdates are.", "Real carriers in bands so narrow often hop as small polarons, which are left out.", "The remaining notes are on the crystal's structure and ground state.", "The gap depends on the magnetic order: on the k-points of the final runs in r²SCAN, an order with opposed spins at +11.5 meV per Ir has a gap of about 0.3 eV, where the given order has none.", "Spin–orbit coupling takes the ground state's density of states at the Fermi level from 0.32 to 0.23 per eV per atom.", "By the formula's charges, its Ir has four 5d electrons, and in an octahedron spin–orbit coupling usually leaves such an ion with no moment (J = 0). So the real crystal may well have no moments on Ir, and no order of them. In our tests K₂OsBr₆ and Ba₂YIrO₆ kept their moments even with the coupling, though both are really non-magnetic (Warzanowski et al., doi:10.1103/PhysRevB.108.125120, 2023; and Hammerath et al., arXiv:1707.06027, 2017)."]}, "run_times": {"this_property": ["HSE06 single point with band energies, 140 runs (20 atoms, 60 k-points, spin-polarised): from 97 s to 5.7 min (both of those: bands at 8 k-points) on 16 vCPUs, summing to 5.9 h.", "PBEsol+U single point, 6 runs (20 atoms, 8 k-points, spin-polarised): 9 to 12 s each on 4 vCPUs (AMD EPYC), summing to 60 s.", "PBEsol+U search for the lowest filling of the orbitals (20 atoms, 8 k-points, spin-polarised, light settings): 2.6 min on 4 vCPUs (AMD EPYC).", "HSE06 single point with band energies (20 atoms, 60 k-points, bands at 9 k-points, spin-polarised): 11 min on 16 vCPUs (AMD EPYC).", "Together these used 97 vCPU-hours."]}}